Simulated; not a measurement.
{"formula": "BaCO3", "space_group": "Pnma", "property": "point defect", "of": {"defect": "F on O's site", "site": ["O", "8d", 0.0825, 0.0406, 0.8163]}, "method": {"name": "HSE06 supercell at one k-point, with the atoms held where r²SCAN left them after a search in PBEsol, and corrected for its size", "program": "VASP 6.6.1, with our DFT code for the band gap and the permittivities, and pydefect 0.10.1 for the correction", "known_error": "Twenty donors' levels were 0.13 eV from measured ones on average, but the eight deeper than 0.1 eV were 0.3 off and the worst 1.2."}, "notes": ["Charges from +1 to −1 were calculated, in a supercell of 80 atoms whose images lie 11.0 Å apart. There, at one mean-value k-point, away from Γ, VASP relaxed twelve defect structures with PBEsol, and then, with r²SCAN, the best at each charge that the defect held. A relaxation stops, often at its first step in the second functional, once it is predicted to gain under 4 meV more in the first or 8 meV in the second, and that gain is counted. One that runs out of steps may have up to 50 meV left. The size correction (after Kumagai and Oba) uses a static permittivity of 6.9 to 7.8 by axis. Of two sites it is on the one that is lowest at a charge of +1, by 0.01 eV in PBEsol. Its other charges were started only there, and on another site its levels may differ.", "Only the nearest neighbours are listed, so longer bonds may be left out.", "The remaining notes are on the crystal's structure and ground state.", "The gap in r²SCAN is typically 20 to 30% too narrow, by our tests."], "caution": "Some of these results are doubtful; see the notes after them.", "values": {"host_band_gap_eV": 6.27, "stable_charges": [1, 0, -1], "transition_levels": [{"charges": "+1/0", "above_valence_band_eV": 3.62, "below_conduction_band_eV": 2.65}, {"charges": "0/-1", "above_valence_band_eV": 3.65, "below_conduction_band_eV": 2.62}]}, "structure": {"cell": {"a": 6.396, "b": 5.332, "c": 8.948}, "sites": [["Ba", "4c", 0.2458, 0.25, 0.0838], ["C", "4c", 0.0823, 0.25, 0.7441], ["O", "4c", 0.0892, 0.25, 0.6001], ["O", "8d", 0.0825, 0.0406, 0.8163]], "relaxed_in": "r²SCAN", "starting_structure": "a measured one from the Crystallography Open Database"}, "ground_state": {"method": "r²SCAN", "program": "our DFT code", "energy_above_hull_meV_per_atom": 0, "magnetic_order": "none"}, "notes_on_the_results": {"notes": ["VASP then ran HSE06 on three of the defect's structures and on the perfect cell, with the atoms held. Those are the states that were stable in r²SCAN or might become so, and the hybrid hasn't tested any other charge. The valence-band top is the perfect cell's highest level, moved by r²SCAN's step from its k-point to the true top, and the gap of 6.3 eV is HSE06's by our DFT code.", "As the Fermi level rises through the gap, the defect's charge goes from +1 to 0, then −1. (+1/0) lies 3.62 eV above the valence-band top and 2.65 eV below the conduction-band bottom. (0/−1) lies 3.65 eV above the valence-band top and 2.62 eV below the conduction-band bottom.", "Counting from the valence-band top, the study from r²SCAN's energies, in the same gap, has (+1/0) at 3.37 eV; (0/−1) at 3.70 eV.", "At a charge of +1, it has 1 C at 1.47 Å, where O had 1 C at 1.29 Å. At a charge of 0, with one unpaired electron and 72% of the atoms' spin on one C and one O, it has 1 C at 2.33 Å, 3 Ba at 2.63 to 2.68 Å and 2 O at 2.76 to 2.80 Å, where O had 1 C at 1.29 Å, 1 O at 2.23 Å and 2 Ba at 2.76 to 2.82 Å, and lies 0.6 Å off the site. At a charge of −1, it has 1 C at 2.47 Å, 3 Ba at 2.54 to 2.73 Å and 3 O at 2.76 to 2.88 Å, where O had 1 C at 1.29 Å, 2 O at 2.23 Å and 2 Ba at 2.83 Å, and lies 0.7 Å off the site, and one C atom has moved 1.1 Å away from the defect's site.", "The charge 0 is stable by only 0.01 eV, which is within this method's error, so it may not be stable at all. HSE06 often makes so wide a gap too narrow, by a few tenths of an eV or, in the widest, by over 2 eV, so levels may lie further from one edge or both than is given, and one just inside the true gap may be missed."]}, "run_times": {"this_property": ["Our DFT code, r²SCAN single point (20 atoms, 36 k-points): 11 s on 4 vCPUs (AMD EPYC).", "Our DFT code, HSE06 single point (20 atoms, 24 k-points): 39 s on 16 vCPUs (AMD EPYC).", "Our DFT code, r²SCAN single point with band energies (20 atoms, 90 k-points, bands at 4 k-points): 13 s on 4 vCPUs (AMD EPYC).", "Our DFT code, r²SCAN DFPT Γ-point phonons, permittivity and Born charges with their ground state (20 atoms, 36 k-points, further k-points of its own for the field's response): 31 s on 16 vCPUs (AMD EPYC).", "pydefect, finite-size charge corrections, 13 runs: 2 to 4 s each on 4 vCPUs, summing to 30 s.", "Its runs, timed or not, include those on the perfect crystal, and the semilocal search for the defect's structures."]}}